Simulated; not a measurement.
{"material": "amorphous SiO₂/largely crystalline HfO₂ with an oxide layer of 75% Pa and 25% B", "family": "dipole layers between amorphous silica and largely crystalline hafnia", "design": {"dopant": "B", "codopant": "Pa", "share": 75}, "added_cations_1e14_per_cm2": {"B": 1.81, "Pa": 5.44}, "method": "Learned potentials made this structure. NEP89 quenched the two films, and PET-MAD relaxed them, and then, with every mass set to 25 u, melted the middle of the stack at 5000 K, held it at 3200 K for 4.5 ps, cooled it to 1400 K in 9 ps and then to 100 K, and relaxed it. r²SCAN at 500 eV (PAW, Γ point, dipole correction) then relaxed it for up to 12 steps, towards 0.12 eV/Å. Atoms tagged 0 stayed where the potentials put them, and those tagged 2 moved as one body. The undoped stacks' and crystalline oxides' values were calculated beforehand in the DFT code, with the same PAW files. A threshold shift is the vacuum step of a blank, which is the same stack with a layer of HfO₂, less this stack's.", "check_against_measurements": "This method missed its check: for six elements, differences between mean shifts were 0.32 V off, where 0.25 was allowed and predicting no change gives 0.44. That supports a large change's direction, and not its size. The other quantities are unchecked. No measured shift was compared for B. No measured shift was compared for Pa.", "limits": "There is no silicon channel, gate metal or fixed charge, and the layer was put at the interface by hand. The potentials have no explicit long-range electrostatics. PET-MAD's energies favour large dipoles more than r²SCAN's do, so it probably exaggerates differences between layers. The slab's free faces can set its gap. The melt's height is fixed by an assumed volume for each oxide, which the added thickness mostly repeats.", "note": "This is one small glass. Its step scatters from glass to glass by 0.6 to 1.2 V, depending on the layer, so only the mean of many is a prediction. A state's shares are as the DFT code divides it among the atoms, and another division would give other shares.", "zero_of_the_shifts": "The blank only adds HfO₂ to HfO₂, which should shift nothing, yet its vacuum step lies 0.26 ± 0.05 V from that of the stack with no layer, for an unknown cause. So the zero of these shifts is unsure by about that much, and those from the blank were mostly more negative than the measured ones. This layer's mean shift is negative from the blank and positive from the stack with no layer, so the calculation doesn't show which way it moves a threshold.", "threshold_shift_of_all_cells_V": {"mean": -0.244, "standard_error": 0.064, "cells": 126, "mean_from_the_stack_with_no_layer": 0.022}, "r2SCAN": {"vacuum_step_hafnia_less_silica_eV": -1.686, "slab_gap_eV": 2.931, "highest_filled_state_shares": {"O": 0.94, "Si": 0.0, "Hf": 0.03, "B": 0.0, "Pa": 0.02}, "lowest_empty_state_shares": {"O": 0.1, "Si": 0.0, "Hf": 0.01, "B": 0.0, "Pa": 0.9}, "threshold_shift_V": -0.171, "largest_force_left_eV_per_angstrom": 0.115, "dopants": {"B": {"effective_coordination_number": 3.0, "oxygen_bond_angstrom": 1.378, "share_of_its_oxygens_on_Si": 0.17, "share_of_its_oxygens_on_Hf": 0.67}, "Pa": {"effective_coordination_number": 5.5, "oxygen_bond_angstrom": 2.195, "share_of_its_oxygens_on_Si": 0.1, "share_of_its_oxygens_on_Hf": 0.79}}, "Si_O_Si_bridges": 44, "oxygens_on_one_Si": 8, "O_O_bonds": 0}, "structure_from_the_learned_potentials": {"cell_angstrom": [10.5, 10.5, 29.0], "elements": "O O Si O Si O O O O O Si Si O O O O O O O Si O O Si O O O O O Si O O O O Si O Si O Si O O Si O O O Si O O O Si O Si Si Si Si Si O O O O O O O O O Si Si Si Si O Si O Si Hf O O O Hf Hf O O O O O O Hf Hf O O O O O O O O O O O O O O O Hf Hf O O Hf Hf O O Hf Hf O O O Hf O O Hf Hf Hf O Hf O O O O O Hf O O Hf Hf O Hf O O O O Hf Hf O O Hf Hf O O B O O Pa O O O O Pa Pa Pa O O Pa O O O O O B O O Pa O", "tags": "00010011011110000011101100110101000001010110010010111111110011111000000011221221212122212111122122222211211112222122112211212112221121111212111211111111111111111111111111", "positions_angstrom": [[3.497, 2.172, 6.17], [4.709, 10.22, 8.497], [0.591, 2.062, 8.532], [7.487, 2.571, 9.3], [2.102, 1.363, 6.18], [1.678, 7.81, 5.072], [0.794, 2.08, 10.11], [2.863, 3.642, 10.837], [9.574, 1.588, 8.188], [8.535, 0.265, 10.343], [6.837, 4.0, 9.675], [8.616, 4.744, 12.157], [5.486, 3.823, 10.53], [1.025, 2.388, 5.515], [9.637, 4.157, 6.263], [4.038, 8.484, 5.724], [7.383, 0.137, 8.139], [5.687, 0.768, 6.33], [4.965, 8.136, 10.507], [4.166, 4.527, 11.14], [8.058, 8.134, 9.64], [10.448, 8.305, 8.805], [4.552, 1.025, 9.516], [7.873, 4.695, 10.713], [1.365, 6.654, 7.453], [8.922, 6.267, 7.884], [7.025, 9.057, 11.864], [2.362, 7.889, 9.718], [2.509, 8.99, 5.83], [9.566, 8.718, 11.705], [2.26, 10.498, 5.305], [3.15, 1.131, 10.351], [4.19, 7.248, 8.101], [8.236, 1.189, 9.007], [9.948, 6.637, 5.537], [6.011, 10.142, 7.471], [7.526, 5.428, 5.843], [3.876, 7.301, 9.678], [5.747, 3.474, 6.245], [1.198, 8.693, 15.327], [4.978, 2.168, 6.784], [10.01, 6.435, 10.358], [9.973, 3.854, 12.149], [4.911, 2.234, 8.428], [9.001, 5.64, 6.392], [9.842, 7.446, 18.01], [5.216, 6.1, 6.205], [1.629, 1.094, 7.729], [0.468, 3.234, 13.3], [0.963, 3.523, 7.892], [5.477, 8.474, 11.997], [9.304, 7.216, 9.121], [5.324, 0.74, 12.336], [2.124, 2.24, 11.025], [10.026, 7.152, 11.838], [3.886, 5.844, 10.289], [4.366, 4.826, 12.707], [4.537, 1.944, 13.058], [6.573, 4.87, 8.298], [2.074, 9.091, 7.383], [4.623, 9.772, 12.49], [5.64, 0.946, 10.733], [10.2, 2.527, 14.526], [8.79, 4.732, 15.531], [8.286, 9.237, 10.84], [6.244, 4.941, 6.691], [4.938, 7.596, 6.733], [1.471, 7.997, 8.378], [6.199, 8.6, 7.005], [1.042, 6.544, 5.854], [1.518, 5.007, 5.57], [0.704, 3.779, 6.29], [9.509, 8.853, 19.699], [4.48, 7.624, 20.059], [6.216, 6.454, 22.113], [9.716, 3.931, 21.923], [1.143, 6.59, 14.585], [7.966, 5.339, 22.405], [7.962, 9.218, 23.859], [2.822, 4.824, 18.282], [6.216, 3.93, 21.921], [7.985, 10.273, 20.272], [2.715, 6.454, 22.114], [9.705, 2.155, 17.407], [4.465, 5.34, 22.405], [0.964, 0.092, 22.391], [7.969, 6.779, 23.925], [4.139, 3.886, 15.432], [9.715, 1.211, 22.105], [1.136, 10.48, 20.198], [8.052, 5.108, 20.33], [5.387, 3.13, 18.206], [4.443, 4.857, 20.237], [4.463, 9.219, 23.862], [4.466, 6.778, 23.928], [0.948, 5.106, 20.212], [6.213, 9.182, 21.909], [4.464, 3.965, 23.874], [9.716, 6.457, 22.103], [4.463, 1.523, 23.919], [9.716, 9.185, 21.907], [6.216, 7.929, 23.495], [4.386, 6.313, 18.509], [6.62, 3.811, 15.342], [2.715, 9.18, 21.908], [6.325, 4.107, 19.656], [9.54, 3.804, 19.779], [9.852, 10.282, 18.331], [2.59, 7.406, 17.915], [0.964, 5.339, 22.404], [9.716, 7.927, 23.49], [0.966, 3.966, 23.876], [0.965, 1.523, 23.921], [3.076, 7.041, 14.605], [2.715, 7.928, 23.496], [2.714, 1.206, 22.103], [7.75, 8.972, 16.777], [5.624, 2.097, 14.779], [9.715, 2.673, 23.503], [6.215, 2.672, 23.501], [6.615, 0.734, 13.381], [0.096, 3.731, 16.114], [7.964, 3.965, 23.877], [6.338, 5.705, 18.365], [2.714, 3.93, 21.92], [2.319, 10.125, 17.69], [0.679, 2.589, 19.764], [4.464, 0.09, 22.389], [0.96, 6.778, 23.925], [6.215, 1.206, 22.107], [3.719, 2.793, 17.121], [0.939, 6.217, 18.398], [7.965, 1.523, 23.923], [1.006, 1.176, 18.298], [0.909, 7.832, 19.862], [4.417, 10.3, 20.305], [0.971, 5.641, 16.405], [0.964, 9.218, 23.861], [2.507, 3.665, 19.899], [7.965, 0.093, 22.39], [7.721, 7.942, 19.303], [6.252, 0.202, 18.414], [6.129, 9.151, 19.728], [2.715, 2.672, 23.499], [7.186, 1.008, 15.798], [2.967, 2.016, 18.935], [7.774, 4.243, 14.752], [8.858, 6.289, 12.585], [9.507, 9.837, 14.927], [2.738, 9.083, 19.674], [6.986, 6.845, 15.388], [1.642, 2.567, 16.827], [1.102, 4.5, 14.167], [4.606, 6.536, 16.489], [7.959, 0.983, 17.892], [4.879, 5.729, 14.545], [7.38, 9.487, 14.82], [7.883, 2.684, 19.437], [4.849, 8.65, 17.915], [8.111, 6.757, 17.014], [5.515, 7.315, 13.091], [1.53, 2.234, 12.539], [0.872, 7.032, 12.659], [5.29, 9.246, 15.209], [7.681, 4.179, 13.367], [10.318, 8.763, 15.197], [4.398, 1.287, 16.068], [9.719, 7.499, 15.19], [3.56, 8.744, 16.276], [9.874, 4.763, 18.074]]}, "structure_after_r2SCAN": {"cell_angstrom": [10.5, 10.5, 29.0], "elements": "O O Si O Si O O O O O Si Si O O O O O O O Si O O Si O O O O O Si O O O O Si O Si O Si O O Si O O O Si O O O Si O Si Si Si Si Si O O O O O O O O O Si Si Si Si O Si O Si Hf O O O Hf Hf O O O O O O Hf Hf O O O O O O O O O O O O O O O Hf Hf O O Hf Hf O O Hf Hf O O O Hf O O Hf Hf Hf O Hf O O O O O Hf O O Hf Hf O Hf O O O O Hf Hf O O Hf Hf O O B O O Pa O O O O Pa Pa Pa O O Pa O O O O O B O O Pa O", "tags": "00010011011110000011101100110101000001010110010010111111110011111000000011221221212122212111122122222211211112222122112211212112221121111212111211111111111111111111111111", "positions_angstrom": [[3.497, 2.172, 6.17], [4.709, 10.22, 8.497], [0.591, 2.062, 8.532], [7.491, 2.57, 9.316], [2.102, 1.363, 6.18], [1.678, 7.81, 5.072], [0.813, 2.062, 10.104], [2.871, 3.623, 10.816], [9.574, 1.588, 8.188], [8.548, 0.258, 10.341], [6.839, 4.003, 9.664], [8.664, 4.739, 12.079], [5.495, 3.827, 10.531], [1.025, 2.388, 5.515], [9.637, 4.157, 6.263], [4.038, 8.484, 5.724], [7.383, 0.137, 8.139], [5.687, 0.768, 6.33], [4.998, 8.128, 10.459], [4.163, 4.519, 11.123], [8.065, 8.118, 9.639], [10.448, 8.305, 8.805], [4.559, 1.021, 9.497], [7.886, 4.736, 10.663], [1.365, 6.654, 7.453], [8.922, 6.267, 7.884], [7.064, 9.04, 11.859], [2.365, 7.896, 9.72], [2.509, 8.99, 5.83], [9.606, 8.698, 11.671], [2.26, 10.498, 5.305], [3.173, 1.11, 10.354], [4.19, 7.248, 8.101], [8.236, 1.189, 9.007], [9.948, 6.637, 5.537], [6.011, 10.142, 7.471], [7.526, 5.428, 5.843], [3.873, 7.298, 9.667], [5.747, 3.474, 6.245], [1.228, 8.704, 15.233], [4.978, 2.168, 6.784], [10.044, 6.411, 10.32], [9.994, 3.813, 12.053], [4.911, 2.234, 8.428], [9.001, 5.64, 6.392], [9.896, 7.47, 17.887], [5.216, 6.1, 6.205], [1.629, 1.094, 7.729], [0.465, 3.21, 13.23], [0.963, 3.523, 7.892], [5.511, 8.457, 11.941], [9.312, 7.211, 9.107], [5.348, 0.728, 12.277], [2.142, 2.215, 11.012], [10.088, 7.138, 11.786], [3.869, 5.847, 10.294], [4.358, 4.816, 12.7], [4.555, 1.924, 13.0], [6.573, 4.87, 8.298], [2.074, 9.091, 7.383], [4.657, 9.757, 12.431], [5.675, 0.938, 10.691], [10.177, 2.516, 14.455], [8.794, 4.71, 15.458], [8.322, 9.224, 10.819], [6.244, 4.941, 6.691], [4.938, 7.596, 6.733], [1.471, 7.997, 8.378], [6.199, 8.6, 7.005], [1.042, 6.544, 5.854], [1.518, 5.007, 5.57], [0.704, 3.779, 6.29], [9.56, 8.824, 19.559], [4.508, 7.574, 19.906], [6.222, 6.387, 21.968], [9.722, 3.864, 21.778], [1.174, 6.577, 14.51], [7.971, 5.272, 22.26], [7.967, 9.151, 23.714], [2.826, 4.792, 18.149], [6.221, 3.863, 21.776], [8.008, 10.218, 20.109], [2.721, 6.387, 21.969], [9.705, 2.195, 17.383], [4.47, 5.273, 22.26], [0.97, 0.024, 22.246], [7.974, 6.712, 23.78], [4.18, 3.867, 15.36], [9.72, 1.144, 21.96], [1.12, 10.403, 20.056], [8.061, 5.047, 20.184], [5.375, 3.129, 18.061], [4.447, 4.812, 20.096], [4.468, 9.152, 23.717], [4.471, 6.711, 23.783], [0.95, 5.052, 20.071], [6.218, 9.115, 21.764], [4.469, 3.898, 23.729], [9.721, 6.39, 21.958], [4.469, 1.456, 23.774], [9.721, 9.118, 21.762], [6.222, 7.862, 23.35], [4.389, 6.253, 18.378], [6.61, 3.845, 15.213], [2.721, 9.113, 21.763], [6.327, 4.064, 19.524], [9.537, 3.743, 19.624], [9.87, 10.267, 18.184], [2.601, 7.4, 17.845], [0.97, 5.272, 22.258], [9.721, 7.86, 23.345], [0.972, 3.898, 23.73], [0.97, 1.456, 23.776], [3.12, 7.052, 14.556], [2.721, 7.861, 23.351], [2.72, 1.139, 21.958], [7.813, 8.946, 16.632], [5.636, 2.088, 14.718], [9.721, 2.606, 23.358], [6.22, 2.605, 23.356], [6.64, 0.73, 13.317], [0.083, 3.724, 16.025], [7.969, 3.898, 23.732], [6.359, 5.679, 18.232], [2.719, 3.863, 21.775], [2.332, 10.084, 17.582], [0.688, 2.55, 19.655], [4.469, 0.023, 22.244], [0.966, 6.711, 23.78], [6.22, 1.139, 21.962], [3.701, 2.757, 16.992], [0.949, 6.202, 18.296], [7.97, 1.456, 23.778], [1.008, 1.154, 18.186], [0.918, 7.78, 19.786], [4.424, 10.233, 20.173], [1.006, 5.607, 16.317], [0.969, 9.151, 23.716], [2.513, 3.635, 19.767], [7.97, 0.026, 22.245], [7.742, 7.915, 19.098], [6.274, 0.193, 18.302], [6.125, 9.12, 19.578], [2.72, 2.605, 23.354], [7.185, 0.97, 15.726], [2.961, 1.981, 18.81], [7.795, 4.246, 14.656], [8.94, 6.266, 12.557], [9.539, 9.815, 14.771], [2.743, 9.031, 19.541], [7.02, 6.796, 15.335], [1.63, 2.537, 16.707], [1.073, 4.497, 14.079], [4.618, 6.596, 16.393], [7.989, 0.944, 17.802], [4.947, 5.728, 14.494], [7.404, 9.486, 14.699], [7.861, 2.632, 19.31], [4.781, 8.724, 17.81], [8.126, 6.745, 16.98], [5.543, 7.275, 13.01], [1.553, 2.212, 12.527], [0.949, 7.022, 12.583], [5.355, 9.225, 15.12], [7.722, 4.176, 13.28], [10.35, 8.753, 15.081], [4.359, 1.236, 15.943], [9.772, 7.48, 15.108], [3.566, 8.779, 16.148], [9.831, 4.814, 17.96]]}, "run_times": ["melt and quench of 2 cells with the learned potential PET-MAD, 64 runs (170 atoms): 2,174 to 5,826 s each on 4 vCPUs (AMD EPYC, Intel Xeon).", "r²SCAN relaxation, 128 runs (170 atoms): 224 to 2,794 s each on 16 vCPUs (AMD EPYC, Intel Xeon).", "HSE06 single point, 4 runs (170 atoms): 547 to 1,471 s each on 16 vCPUs (AMD EPYC, Intel Xeon)."]}